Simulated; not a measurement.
{"formula": "Ga4SiO8", "space_group": "C2/m", "property": "lattice thermal conductivity", "of": {"temperature_K": 600}, "method": {"name": "the phonons' Boltzmann equation with three-phonon, four-phonon and isotope scattering, and wave-like tunnelling between branches, on forces from r²SCAN", "program": "The DFT code, phono3py 4.13 and FourPhonon 1.3, with our own scripts for the force constants", "known_error": "In our test of r²SCAN near 300 K on 7 crystals with such strongly damped phonons, it was typically a factor of 1.4 from the measured value, and mostly too low."}, "notes": ["The crystal is taken as perfectly ordered, and any mixing of its elements on one kind of site, as in a solid solution, would usually lower the conductivity, and greatly if their masses differ widely.", "The conductivity is a mean over directions, for the perfect lattice as it is at 0 K, whether or not that survives to this temperature.", "The force constants were fitted to the forces in 108 randomly displaced supercells, with Born charges found by perturbation theory with r²SCAN.", "The strongest bonds set the cubic forces' share, which says little of a loosely held atom.", "The carriers' medians are weighted by the heat that each mode carries, and that of the free path needn't be the product of the other two. These medians follow whichever modes still carry the heat, so more scattering can raise them.", "The carriers' speed along a direction is only its part that way, and the figures that name no direction are of the mean.", "Branches are counted from the lowest at each wavevector.", "The phonons' mesh has 510 wavevectors, and a listed mode's share of the heat is that of all its equivalent wavevectors together. The modes nearest Γ also stand for the longer waves that the mesh misses, so their shares, and those of the lowest frequencies, depend on the mesh.", "Tunnelling between branches is in the conductivity, and is left out of the shares of the heat and of the medians.", "The grains' walls are taken to scatter every phonon. The values by axis within one grain have the bulk crystal's tunnelling.", "An element's sites are numbered in the order in which the structure lists them.", "Wavevectors q are in the reciprocal axes of the conventional cell.", "The remaining notes are on the crystal's structure and ground state.", "The gap in r²SCAN is typically 20 to 30% too narrow, by our tests."], "caution": "Some of these results are doubtful; see the notes after them.", "structure": {"cell": {"a": 12.291, "b": 2.942, "c": 9.311, "beta": 126.2}, "sites": [["Ga", "4i", 0.2435, 0, 0.6434], ["Ga", "4i", 0.461, 0, 0.2774], ["Si", "2a", 0, 0, 0], ["O", "4i", 0.1156, 0, 0.7031], ["O", "4i", 0.1523, 0, 0.2066], ["O", "4i", 0.3544, 0, 0.5367], ["O", "4i", 0.4447, 0, 0.0681]], "relaxed_in": "r²SCAN", "starting_structure": "a calculated one from the Alexandria database"}, "values": {"conductivity_W_per_m_K": 5.4, "conductivity_by_axis_W_per_m_K": {"a": 3.7, "b": 7.7, "c": 4.6}, "principal_conductivities_W_per_m_K": [3.7, 4.8, 7.7], "isotopically_pure_conductivity_W_per_m_K": 5.4, "conductivity_in_100_nm_grains_W_per_m_K": 4.3, "conductivity_by_axis_within_one_100_nm_grain_W_per_m_K": {"a": 2.9, "b": 6.5, "c": 3.4}, "frequency_below_which_heat_is_carried_in_100_nm_grains_cm-1": {"50%": 110, "90%": 285}, "percent_of_heat_by_the_lowest_three_branches_in_100_nm_grains": 57, "lattice_thermal_diffusivity_mm2_per_s": 1.5, "isochoric_heat_capacity_MJ_per_m3_K": 3.57, "heat_carriers": {"median_free_path_nm": 15, "median_speed_km_per_s": 3.6, "median_lifetime_ps": 3.9, "percent_of_heat_capacity_that_carries_half_the_heat": 0.95}, "heat_carriers_along_the_best_direction": {"median_speed_km_per_s": 3.0, "median_lifetime_ps": 2.5, "percent_of_heat_capacity_that_carries_half_the_heat": 1.4}, "heat_carriers_along_the_worst_direction": {"median_speed_km_per_s": 2.8, "median_lifetime_ps": 5.3, "percent_of_heat_capacity_that_carries_half_the_heat": 0.25}, "frequency_below_which_heat_is_carried_cm-1": {"50%": 87, "90%": 255}, "percent_of_heat_by_frequency_cm-1": {"0 to 50": 18, "50 to 100": 38, "100 to 150": 18, "150 to 200": 10, "200 to 250": 5, "250 to 300": 3, "300 to 350": 2, "over 350": 4}, "percent_of_heat_by_branch": {"1": 23, "2": 22, "3": 21, "4": 5, "5": 4, "6": 4, "7 to 39": 21}, "modes_that_carry_the_most_heat": [{"branch": 3, "at": "q = (0, 0, 1/5)", "equivalent_wavevectors": 2, "frequency_cm-1": 71, "speed_km_per_s": 7.6, "lifetime_ps": 18, "percent_of_heat": 5.2}, {"branch": 1, "at": "q = (0, 1/17, 0)", "equivalent_wavevectors": 2, "frequency_cm-1": 27, "speed_km_per_s": 4.2, "lifetime_ps": 46, "percent_of_heat": 2.8}, {"branch": 2, "at": "q = (1/3, 0, −1/5)", "equivalent_wavevectors": 2, "frequency_cm-1": 39, "speed_km_per_s": 4.1, "lifetime_ps": 27, "percent_of_heat": 2.4}, {"branch": 2, "at": "q = (0, 1/17, 0)", "equivalent_wavevectors": 2, "frequency_cm-1": 28, "speed_km_per_s": 4.2, "lifetime_ps": 38, "percent_of_heat": 2.2}, {"branch": 3, "at": "q = (0, 1/17, 1/5)", "equivalent_wavevectors": 4, "frequency_cm-1": 86, "speed_km_per_s": 7.1, "lifetime_ps": 5.4, "percent_of_heat": 2.2}, {"branch": 3, "at": "q = (1/3, 0, 0)", "equivalent_wavevectors": 2, "frequency_cm-1": 72, "speed_km_per_s": 6.3, "lifetime_ps": 10, "percent_of_heat": 2.1}, {"branch": 1, "at": "q = (1/3, 0, −1/5)", "equivalent_wavevectors": 2, "frequency_cm-1": 32, "speed_km_per_s": 3.4, "lifetime_ps": 32, "percent_of_heat": 1.9}, {"branch": 3, "at": "q = (1/3, 1/17, 0)", "equivalent_wavevectors": 4, "frequency_cm-1": 90, "speed_km_per_s": 6.5, "lifetime_ps": 5.3, "percent_of_heat": 1.8}], "heat_capacity_weighted_anharmonic_linewidth_percent_of_frequency": 5.4, "cubic_forces_at_classical_thermal_displacements_percent_of_harmonic": 18, "four_phonon_percent_of_heat_carrying_phonons_scattering": 11, "tunnelling_percent_of_conductivity": 14}, "ground_state": {"method": "r²SCAN", "program": "dft", "energy_above_hull_meV_per_atom": 65, "magnetic_order": "none"}, "notes_on_the_results": {"notes": ["The direction of the lowest principal value lies 11° from a.", "The conductivity would be 11% higher without four-phonon scattering, and unchanged in the relaxation-time approximation.", "Our own correction for the longest sound waves, which phono3py's mesh samples poorly, gives 13% of the conductivity.", "Tunnelling isn't calculated again for the mean values without four-phonon scattering, with one isotope of each element and in grains, but is held at 0.74 W/(m K).", "By the fitted force constants, the lowest optical mode at Γ is 108 cm⁻¹, moving the atoms mostly along b, with 83% of its kinetic energy on Ga (81% on Ga2) and 17% on O (15% on O1); and the lowest mode of the waves that double the cell, at q = (1, 0, 1/2), is 72 cm⁻¹, with 69% of its kinetic energy on Ga (40% on Ga1 and 29% on Ga2) and 24% on O.", "At 600 K its phonons are strongly damped. Heat then also shifts their frequencies, which is left out, and can change the value by a third or more.", "A separate calculation of its harmonic spectrum, by frozen waves, found no imaginary mode at its own wavevectors."]}, "run_times": {"this_property": ["Drawing of randomly displaced supercells: 2 s on 4 vCPUs (Intel Xeon).", "r²SCAN single point, 50 runs: from 8 s (65 atoms, 2×2×2 k-mesh) to 20 s (65 atoms, 12 k-points) on 16 vCPUs (AMD EPYC), summing to 10 min.", "r²SCAN single point, 62 runs: from 11 s (39 atoms, 2×2×2 k-mesh) to 36 s (52 atoms, 2×2×2 k-mesh) on 4 vCPUs (AMD EPYC), summing to 20 min.", "r²SCAN DFPT permittivity and Born charges with their ground state (13 atoms, 81 k-points, further k-points of its own for the field's response): 27 s on 16 vCPUs (AMD EPYC).", "phono3py and FourPhonon, phonon Boltzmann transport with three-phonon scattering and randomly sampled four-phonon processes, after a fit of force constants to given forces (13 atoms, 510 three-phonon q-points): 3.3 min on 16 vCPUs (Intel Xeon).", "Together these used 5.1 vCPU-hours."]}}